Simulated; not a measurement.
{"conductor": "Al3Sc (L12)", "boundary": "Σ11 (113)[1-10] symmetric tilt boundary", "disorientation_deg": 50.5, "guest": "Ru in place of Sc", "series": ["The resistance that guests add to the Σ11 (113)[1-10] symmetric tilt boundary of Al3Sc (L12)", "The resistance that Ru adds to conductors' grain boundaries"], "method": "Landauer transmission at zero bias between two semi-infinite perfect crystals, from plane-wave PAW DFT in our DFT code, in r²SCAN, PBEsol and LAK (the meta-GGA of Lebeda, Aschebrock and Kümmel), all on one structure. The junction's potential comes from a slab of 156 atoms, with about 15 Å or more of each crystal, k-points that span 38 Å or more, a Gaussian smearing of 0.1 eV and no search for lower electronic states. Each crystal's potential comes from a bulk run of its own. The plane waves fade out smoothly around 450 eV in r²SCAN, 360 eV in PBEsol and 570 eV in LAK. The conductance per area, G, is averaged over the electrons' energies at 300 K, with the atoms at rest, and is summed over 527 inequivalent k-points in r²SCAN, which the program refined. With G₁ and G₂ the perfect crystals' ballistic conductances, the specific resistance is 1/G − (1/G₁ + 1/G₂)/2, a formula that takes the arriving electrons' directions to be randomised. 1 fΩ m² is 10⁻¹⁵ Ω m². Those sizes and methods are of the cell with 1.81 guests per nm². The clean boundary has the same cutoffs, in its own repeat.", "structure_found_by": "The clean boundary is flat, ordered and at 0 K. 1,468 trials on interatomic potentials, ranked by the learned potential PET-MAD, proposed its forms, at the crystal's own composition. r²SCAN relaxed the best in a periodic bicrystal, whose boundaries are about 14 Å apart, and this is the lowest that ended soundly, or the simplest that ties with it. It was then set between two perfect crystals at r²SCAN's lattice, which were held at the offset of that bicrystal's grains, and r²SCAN relaxed the 19 Å between them again, in a slab with about 7 Å or more of each. At 0.9 guests per nm², a learned potential proposed the guest's sites, r²SCAN relaxed 4 of them, and the lowest sound one was taken. Each denser cell starts from that site in a smaller repeat, with no new search, so it needn't be the lowest form at its coverage, and whether it would form wasn't calculated. Every cell was relaxed as a bicrystal with guests at one of its two boundaries, whose grains could part and slide, and then between perfect crystals as the clean one was. The guests are an ordered array, and not a random one. The dilute guest had no moment over 0.1 μB, so no cell has spin.", "tests": "On 15 ordered grain boundaries in 11 conductors, 25 Å of each crystal in the slab changed the resistance by at most 0.5%. Relaxing a region about 10 Å thicker around each of those boundaries changed its resistance by at most 2%. As a second code, SIESTA with TBtrans repeated 200 of our smaller ordered boundaries in PBEsol, on the same structures and by the same formula. Of those, 95 had a guest, and 183 were drawn at random. It gave no result on 2 more. Our DFT code's whole resistance differed from SIESTA's by a median 1.3%, and by at most 20%. In seven null tests, in which the guest was the host's own atom in a shaken supercell, the resistance came within 1.5% of the clean boundary's, and our margin for a real change is twice that. Without the refined run, what the guests add in the main method moved by a median 0.2% of the clean boundary's resistance, and by at most 3%, in 51 cells of 19 cases. A null test at copper's coherent twin was then 3.6% off, so without that run the margin is 7% at a boundary that reflects under a tenth.", "lab_check": "We found no usable measurement of what a known amount of an impurity adds to a boundary's resistance. On elemental metals' clean boundaries this method missed its lab check, as in earlier studies, since real polycrystals resisted up to several times as much.", "the_dilute_site": {"about": "In r²SCAN, PBEsol and RPBE, on r²SCAN's structures, scaled to each method's lattice, at a fixed length and at 0 K. A negative energy favours the boundary over the guest's lowest such site in the bulk. In 20 tests, twice the area moved such an energy by about 0.04 eV on average (3 to 6% of the mean size), and by 0.2 eV at most. The lab check above isn't of these energies.", "sort": "in place of Sc", "distance_from_the_boundary's_plane_A": 1.84, "segregation_energy_eV": {"r²SCAN": -1.17, "PBEsol": -1.07, "RPBE": -1.0}}, "by_coverage": [{"guests_per_nm2": 0.9, "guests'_spacing_along_their_rows_and_between_those_A": [10.0, 11.1], "doubts": ["Some of these results are doubtful; see the notes after them."], "results": {"r²SCAN": {"specific_resistance_fOhm_m2": 1.74, "conductance_per_fOhm_m2": 0.2868, "perfect_crystal's_ballistic_conductance_per_fOhm_m2": 0.572, "percent_of_channels_reflected": 49.9, "program's_estimate_of_the_k_sum's_error_in_the_conductance_percent": 0.8}, "PBEsol": {"specific_resistance_fOhm_m2": 1.72, "conductance_per_fOhm_m2": 0.2886, "perfect_crystal's_ballistic_conductance_per_fOhm_m2": 0.575, "percent_of_channels_reflected": 49.8, "program's_estimate_of_the_k_sum's_error_in_the_conductance_percent": 0.9}, "LAK": {"specific_resistance_fOhm_m2": 1.76, "conductance_per_fOhm_m2": 0.2846, "perfect_crystal's_ballistic_conductance_per_fOhm_m2": 0.571, "percent_of_channels_reflected": 50.1, "program's_estimate_of_the_k_sum's_error_in_the_conductance_percent": 0.8}}, "clean_boundary's_specific_resistance_fOhm_m2": {"r²SCAN": 1.74, "PBEsol": 1.71, "LAK": 1.78}, "added_resistance_fOhm_m2": {"r²SCAN": 0.0, "PBEsol": 0.01, "LAK": -0.01}, "added_as_percent_of_the_clean": {"r²SCAN": 0, "PBEsol": 1, "LAK": -1}, "agreement": "The change is within our margin of 3% in every method.", "in_r²SCAN": {"guest's_neighbours_within_1.25_times_its_shortest_bonds_A": {"Al": [2.5, 2.5, 2.53, 2.74, 2.74, 2.74, 2.75, 3.0, 3.0], "Sc": [3.03]}, "widening_over_the_clean_boundary_A": -0.07, "grains'_slide_from_the_start_A": 0.07, "largest_change_in_a_distance_under_3.5_A_from_the_start_A": 0.05, "guest's_Bader_charge_e": -3.13}, "notes_on_the_results": {"doubts": ["In r²SCAN and PBEsol and LAK this cell or the clean one lacks the second, refined self-consistent run, so their difference is less sure."]}}, {"guests_per_nm2": 1.81, "guests'_spacing_along_their_rows_and_between_those_A": [5.8, 9.6], "doubts": ["Some of these results are doubtful; see the notes after them."], "results": {"r²SCAN": {"specific_resistance_fOhm_m2": 2.01, "conductance_per_fOhm_m2": 0.2661, "perfect_crystal's_ballistic_conductance_per_fOhm_m2": 0.573, "percent_of_channels_reflected": 53.5, "program's_estimate_of_the_k_sum's_error_in_the_conductance_percent": 0.7}, "PBEsol": {"specific_resistance_fOhm_m2": 1.98, "conductance_per_fOhm_m2": 0.2692, "perfect_crystal's_ballistic_conductance_per_fOhm_m2": 0.575, "percent_of_channels_reflected": 53.2, "program's_estimate_of_the_k_sum's_error_in_the_conductance_percent": 0.7}, "LAK": {"specific_resistance_fOhm_m2": 2.03, "conductance_per_fOhm_m2": 0.2644, "perfect_crystal's_ballistic_conductance_per_fOhm_m2": 0.571, "percent_of_channels_reflected": 53.7, "program's_estimate_of_the_k_sum's_error_in_the_conductance_percent": 0.7}}, "clean_boundary's_specific_resistance_fOhm_m2": {"r²SCAN": 1.74, "PBEsol": 1.71, "LAK": 1.78}, "added_resistance_fOhm_m2": {"r²SCAN": 0.27, "PBEsol": 0.26, "LAK": 0.26}, "added_as_percent_of_the_clean": {"r²SCAN": 16, "PBEsol": 15, "LAK": 14}, "agreement": "All 3 methods with a value have it raise the resistance, by 14% to 16%.", "in_r²SCAN": {"guest's_neighbours_within_1.25_times_its_shortest_bonds_A": {"Al": [2.51, 2.51, 2.53, 2.73, 2.73, 2.85, 2.85, 2.94, 2.95], "Sc": [2.95]}, "widening_over_the_clean_boundary_A": -0.17, "grains'_slide_from_the_start_A": 0.3, "largest_change_in_a_distance_under_3.5_A_from_the_start_A": 0.38, "guest's_Bader_charge_e": -2.99}, "notes_on_the_results": {"doubts": ["In r²SCAN and PBEsol and LAK this cell or the clean one lacks the second, refined self-consistent run, so their difference is less sure."]}}], "the_boundary": {"about": "In r²SCAN, for the clean boundary in the periodic bicrystal. A bond joins unlike atoms within 3.61 Å. An atom is disturbed if its neighbours lie, as a root mean square, over a tenth of the shortest bond from their places in either grain.", "lattice_constants_A": [4.087, 4.087, 4.087], "energy_J_m2": 0.538, "excess_volume_A3_per_A2": 0.29, "repeat's_area_A2": 55.4, "the_boundary's_plane_is": "a mirror", "disturbed_atoms_per_nm2": 21.7, "net_bonds_missing_per_nm2": 7.2, "shortest_distances_A": {"bicrystal": {"Al–Al": 2.71, "Al–Sc": 2.82, "Sc–Sc": 2.94}, "bulk": {"Al–Al": 2.89, "Al–Sc": 2.89, "Sc–Sc": 4.09}}}, "structure_at_1.81_guests_per_nm2": {"guest's_place_among_the_atoms_between_counted_from_0": 24, "repeat_in_the_plane_A": [[5.7793, 0.0, 0.0], [2.8897, 9.584, 0.0]], "lower_crystal": {"fills_the_heights_below_A": 4.46, "vectors_A": [[5.7793, 0.0, 0.0], [2.8897, 9.584, 0.0], [2.8897, 2.6138, 1.2322]], "atoms_A": [["Sc", 4.335, -1.314, 6.308], ["Al", 2.89, -0.878, 8.772], ["Al", 5.78, -0.878, 8.772], ["Al", 4.335, 1.3, 7.54]]}, "atoms_between_A": [["Al", 2.889, 0.86, 5.075], ["Al", 5.781, 0.86, 5.075], ["Al", 7.224, 5.65, 5.089], ["Sc", 4.335, 5.649, 5.084], ["Al", 5.782, 3.474, 6.321], ["Al", 2.888, 3.474, 6.321], ["Al", 4.335, 8.264, 6.308], ["Sc", 7.224, 8.255, 6.312], ["Al", 4.335, 1.299, 7.534], ["Sc", 1.445, 1.295, 7.537], ["Al", 5.777, 6.078, 7.559], ["Al", 2.892, 6.078, 7.559], ["Al", 2.886, 8.689, 8.754], ["Al", 5.783, 8.689, 8.753], ["Sc", 4.335, 3.92, 8.818], ["Al", 1.445, 3.891, 8.829], ["Al", 5.802, 1.758, 9.987], ["Al", 2.867, 1.757, 9.986], ["Sc", 7.224, 6.495, 10.02], ["Al", 4.334, 6.509, 10.046], ["Sc", 4.334, 9.182, 11.149], ["Al", 7.224, 9.183, 11.211], ["Al", 2.94, 4.268, 11.4], ["Al", 5.729, 4.268, 11.4], ["Ru", 4.333, 2.003, 12.004], ["Al", 5.785, 7.112, 12.423], ["Al", 2.883, 7.112, 12.423], ["Al", 1.447, 2.255, 12.517], ["Al", 5.789, 0.186, 13.644], ["Al", 2.879, 0.184, 13.645], ["Al", 4.333, 5.187, 13.805], ["Sc", 7.223, 5.013, 13.81], ["Sc", 4.332, 2.469, 14.915], ["Al", 5.765, 7.274, 15.092], ["Al", 2.901, 7.274, 15.092], ["Al", 1.442, 2.478, 15.186], ["Al", 7.222, 9.421, 16.199], ["Al", 2.904, 4.638, 16.259], ["Al", 5.761, 4.637, 16.259], ["Sc", 4.333, 9.447, 16.297], ["Al", 2.913, 2.02, 17.495], ["Al", 5.751, 2.02, 17.495], ["Sc", 7.222, 6.81, 17.517], ["Al", 4.333, 6.82, 17.513], ["Al", 1.443, 4.187, 18.719], ["Sc", 4.332, 4.204, 18.732], ["Al", 2.889, 8.999, 18.736], ["Al", 5.776, 8.999, 18.736], ["Sc", 1.442, 1.592, 19.968], ["Al", 4.332, 1.595, 19.978], ["Al", 5.776, 6.383, 19.974], ["Al", 2.888, 6.383, 19.974], ["Al", 5.782, 3.773, 21.203], ["Al", 2.882, 3.773, 21.203], ["Al", 4.332, 8.564, 21.205], ["Sc", 7.222, 8.566, 21.2], ["Al", 2.885, 1.159, 22.44], ["Al", 5.779, 1.159, 22.44], ["Al", 7.222, 5.956, 22.435], ["Sc", 4.332, 5.95, 22.439]], "upper_crystal": {"fills_the_heights_above_A": 23.058, "vectors_A": [[-5.7793, 0.0, 0.0], [-2.8897, -9.584, 0.0], [-2.8897, -2.6138, 1.2322]], "atoms_A": [["Sc", 7.221, 6.829, 17.513], ["Al", 8.666, 6.394, 19.978], ["Al", 5.777, 6.394, 19.978], ["Al", 7.221, 4.216, 18.745]]}}, "run_times": ["r²SCAN relaxation between two leads, in our DFT code (108 atoms): 16 s on one H200.", "r²SCAN relaxation of a bicrystal and its third vector, in our DFT code, 4 runs (88 to 176 atoms): 26 to 110 s each on 32 vCPUs (AMD EPYC, AMD EPYC 9755).", "r²SCAN relaxation between two leads, in our DFT code, 2 runs (108 to 216 atoms): 84 to 170 s each on 32 vCPUs (AMD EPYC, Intel Xeon).", "r²SCAN transmission in our DFT code, 2 runs (156 to 312 atoms): 170 to 325 s each on one H100.", "PBEsol transmission in our DFT code, 2 runs (156 to 312 atoms): 81 to 225 s each on one H100.", "LAK transmission in our DFT code, 2 runs (156 to 312 atoms): 141 to 469 s each on one H100.", "r²SCAN transmission in our DFT code (156 atoms): 808 s on 32 vCPUs (AMD EPYC).", "PBEsol transmission in our DFT code (156 atoms): 564 s on 32 vCPUs (AMD EPYC).", "LAK transmission in our DFT code (156 atoms): 2,196 s on 32 vCPUs (AMD EPYC 9755)."]}